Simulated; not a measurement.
{"formula": "Cs3CeEr3Se8", "space_group": "R-3m", "property": "refractive index and optical absorption", "method": {"name": "r²SCAN+rVV10 by independent particles, moved to HSE06's gap, without excitons, local fields, phonons or spin–orbit coupling", "program": "our DFT code", "known_error": "We have no test with 4f electrons held in the core, and in our tests on 54 other crystals with direct gaps over 1.2 eV, it missed the refractive index measured below the gap by 3% on average."}, "notes": ["The 4f electrons of Er are held in the core, so every transition from or to them is missing, and the real crystal can absorb light below these onsets. r²SCAN+rVV10 misplaces the f levels of Ce, so the transitions from or to them are unreliable.", "The onsets share the error of HSE06's gap. In our three tests on gaps that end in an empty f level, HSE06 without spin–orbit coupling lay 0 to 1.1 eV above the measured optical gap.", "The remaining notes are on the crystal's structure and ground state.", "Er is calculated as trivalent, with its 4f electrons held in the core, so their moment and levels are left out. Its PAW file is pslibrary's, regenerated with an added f projector that was set by agreement with VASP.", "r²SCAN leaves the 4f electron of trivalent Ce at the Fermi level, which can make an insulator a metal. A partly filled 4f shell has several states in r²SCAN, and a calculation can end in one that is up to 0.1 eV per atom above the lowest."], "caution": "Some of these results are doubtful; see the notes after them.", "values": {"refractive_index_at_long_wavelengths": 2.28, "electronic_permittivity": 5.19, "refractive_index_at_589_nm": 2.53, "refractive_index_at_589_nm_by_polarisation": {"across c": 2.64, "along c": 2.29}, "birefringence_at_long_wavelengths": 0.171, "birefringence_at_589_nm": 0.355, "abbe_number": null, "onset_of_direct_absorption_at_1_per_μm_eV": 2.29, "onset_above_band_gap_eV": 0.37, "onset_of_direct_absorption_at_10_per_μm_eV": 2.54, "direct_absorption_at_589_nm_per_μm": 0.24, "efficiency_of_an_ideal_solar_cell_0.5_μm_thick_by_direct_absorption_percent": 15.4}, "structure": {"cell": {"a": 8.275, "c": 25.262}, "sites": [["Cs", "9d", 0.5, 0, 0.5], ["Ce", "3a", 0, 0, 0], ["Er", "9e", 0.5, 0, 0], ["Se", "6c", 0, 0, 0.2722], ["Se", "18h", 0.1654, 0.8346, 0.6053]], "relaxed_in": "r²SCAN+rVV10", "starting_structure": "a calculated one from the Alexandria database"}, "ground_state": {"method": "r²SCAN+rVV10", "program": "our DFT code", "energy_above_hull_meV_per_atom": 13, "magnetic_order_without_the_4f_moments_of_Er": "none"}, "notes_on_the_results": {"notes": ["Every transition is moved up by 0.93 eV, which makes the least direct gap 1.97 eV, as in HSE06. The band gap in HSE06 is 1.92 eV, and without phonons nothing is absorbed between the two.", "The transition across r²SCAN+rVV10's least direct gap, at Γ, is forbidden or nearly so: its Kane energy 2|p|²/m is under 0.01 eV. The first transition at that point whose mean Kane energy is 1 eV or more lies 1.95 eV higher.", "Direct absorption that is under 1 per μm, but can still matter in a thick piece, begins at the least direct gap of 1.97 eV.", "Some polarisation reaches 1 per μm at 2.28 eV, and at 2.40 eV all of them do, a spread of 0.12 eV. By axis, it is first reached at 2.28 eV across c and 2.40 eV along c.", "Up to 9 eV, the mean ε₂, smoothed by 0.1 eV, has peaks of 2.4 at 2.9 eV, 6.3 at 4.7 eV and 7.5 at 7.4 eV.", "Light of 589 nm lies above the direct gap, so the index there is the real part of a complex one, which we haven't tested and which can change fast with the wavelength. The mean index rises by 0.2774 from 656 to 486 nm, for an Abbe number of 5.5, which doesn't count, since the crystal absorbs at or near those wavelengths.", "Sunlight (AM1.5G) offers 16.4 mA/cm² above the band gap of 1.92 eV, of which a film 500 nm thick on a mirror, with no reflection at its front, absorbs 10.4 by direct transitions. With only the radiative loss of a perfect absorber with that gap, a film's efficiency would be 15.4%.", "The remaining notes are on the crystal's structure and ground state.", "At its size, the gap in r²SCAN+rVV10 is typically 20 to 40% too narrow, by our tests, and can be under half the real one.", "Its Ce comes out tetravalent, with no moment, which is doubtful in a compound without N, O, F or Cl: in our tests Ce was trivalent in all 30 such compounds that had a gap and a measured structure, though most of their formulas ask for that. So the real crystal, if it exists, may have moments on Ce, and then a narrower gap or none, whatever the method's usual error."]}, "run_times": {"this_property": ["Our DFT code, HSE06 single point with band energies (15 atoms, 50 k-points, bands at 2 k-points): 9.3 min on 16 vCPUs (Intel Xeon).", "Our DFT code, r²SCAN+rVV10 single point with independent-particle optics (15 atoms, 50 k-points, 213 bands, k·p interpolation between the k-points): 3.3 min on 4 vCPUs (Intel Xeon).", "Our DFT code, r²SCAN+rVV10 single point with independent-particle optics (15 atoms, 50 k-points, 1 k-point for the optics, 52 empty bands): 2.1 min on 4 vCPUs (Intel Xeon).", "Together these used 2.9 vCPU-hours."]}}